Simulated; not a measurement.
{"formula": "BeCdSn2As4", "space_group": "I-42m", "property": "surface energy and band edges", "of": {"face": "(1 1 4)", "terminations": ["half a plane of As, with As at 0.80 Å beneath it as cut", "half a plane of As, with 2 Sn at 0.13 Å beneath it as cut"]}, "method": {"name": "r²SCAN+rVV10 on a slab", "program": "dft"}, "notes": ["The cut leaves half of one plane on each side, and a face that ends in a whole plane can have very different values.", "The cut breaks 4.8 Sn–As (2.62 Å), 2.4 Be–As (2.26 Å) and 2.4 Cd–As (2.62 Å) bonds per nm², for the two new faces together.", "The slab's two sides differ, so its energy and stress are their means, and any pair of numbers is in the order of the terminations.", "The slab is bare and stoichiometric. A learned potential (PET-OMat) chose its cut.", "The values leave out spin–orbit coupling.", "The remaining notes are on the crystal's structure and ground state.", "With spin–orbit coupling a gap in r²SCAN+rVV10 is usually too narrow, so it needn't be nearer the real one than the gap without."], "caution": "Some of these results are doubtful; see the notes after them.", "structure": {"cell": {"a": 5.879, "c": 11.437}, "sites": [["Be", "2a", 0, 0, 0], ["Cd", "2b", 0, 0, 0.5], ["Sn", "4d", 0, 0.5, 0.25], ["As", "8i", 0.2242, 0.2242, 0.1113]], "relaxed_in": "r²SCAN+rVV10", "starting_structure": "a calculated one from the Alexandria database", "slab": {"atoms": 128, "thickness_A": 18.8, "surface_cell": {"a": 8.31, "b": 20.18, "gamma": 90.0}}}, "values": {"mean_surface_energy_J_per_m2": null, "ionisation_energy_eV": null, "electron_affinity_eV": null}, "ground_state": {"method": "r²SCAN+rVV10", "program": "dft", "energy_above_hull_meV_per_atom": 10, "magnetic_order": "none"}, "notes_on_the_results": {"notes": ["As cut, the slab has an electric field inside, from a polar cut or from charge that passes between its sides, and it wasn't relaxed. Another termination of this face needn't have one. Such a field tilts a slab's levels, and makes its energy depend on its thickness. So its figures are unreliable, and none is given as a value.", "The remaining notes are on the crystal's structure and ground state.", "In r²SCAN+rVV10, a gap as narrow as this crystal's is often half the real one, or less."], "on_the_method": {"known_error": "None applies, since it gives no value."}}, "run_times": {"this_property": ["The learned potential PET-OMat, first guess at the structure, which DFT may not use (8 atoms): 9 s on 4 vCPUs (Intel Xeon).", "The learned potential PET-OMat, screening and relaxations of candidate slabs, 4 runs (at most 128 atoms): from 47 s (1 face) to 5.8 min (13 faces) on 16 vCPUs, summing to 8.8 min.", "r²SCAN+rVV10 single point, 36 runs: from 15 s (48 atoms, 4 k-points, cell with vacuum) to 7.8 min (128 atoms, 21 k-points, cell with vacuum) on 16 vCPUs (AMD EPYC), summing to 63 min.", "r²SCAN+rVV10 single point, 5 runs: from 18 s (8 atoms, 144 k-points) to 59 s (16 atoms, 120 k-points) on 4 vCPUs (AMD EPYC), summing to 3.0 min.", "r²SCAN+rVV10 single point, 3 runs: from 24 s (8 atoms, 150 k-points) to 59 s (8 atoms, 1,372 k-points) on 4 vCPUs, summing to 1.8 min.", "r²SCAN+rVV10 relaxation in a fixed cell, 11 runs (cell with vacuum): from 28 s (24 atoms, 16 k-points, 6 steps) to 6.2 min (80 atoms, 18 k-points, 7 steps) on 16 vCPUs (AMD EPYC), summing to 27 min.", "r²SCAN+rVV10 single point with band energies (64 atoms, 16 k-points, bands at 16 k-points, cell with vacuum): 2.3 min on 16 vCPUs (AMD EPYC).", "r²SCAN+rVV10 single point with band energies, 2 runs (8 atoms, bands at 1 k-point): 7 s (75 k-points) and 9 s (5×5×5 k-mesh) on 4 vCPUs (AMD EPYC).", "HSE06 single point with band energies (8 atoms, 75 k-points, bands at 1 k-point): 32 s on 16 vCPUs (AMD EPYC).", "HSE06 single point, 4 runs (cell with vacuum): from 57 s (24 atoms, 9 k-points) to 5.3 min (48 atoms, 6 k-points) on 16 vCPUs (AMD EPYC), summing to 13 min.", "Together these used 31 vCPU-hours.", "These runs were for 8 cuts of its faces together."]}}